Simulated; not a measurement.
{"formula": "CuAuSeS3", "space_group": "P2_1/m", "property": "electronic permittivity and Born charges", "method": {"name": "HSE06 perturbation theory, with the ions held, on the structure from r²SCAN", "program": "dft", "known_error": "In our tests of HSE06 on 19 crystals without moments, the electronic permittivity was typically 2% from the measured one, and at worst 35% too low."}, "notes": ["The indices and the reflectance, at normal incidence, hold well below the gap and above the vibrations, and the polarisability is by Clausius and Mossotti's relation. A single permittivity is a mean over directions, and the single index and the reflectance follow from the mean electronic permittivity. The principal indices are listed lowest first, and the birefringence is their spread.", "Tensors have x along a and y in the plane of a and b, and a Born tensor is that of the atom at its site's listed position, with a row for each direction of the field. An element's sites are numbered in the structure's order.", "The structure's stability wasn't tested in HSE06.", "The values leave out spin–orbit coupling.", "The remaining notes are on the crystal's structure and ground state.", "r²SCAN puts Cu's and Ag's filled d levels too high, so such a compound's gap is typically 0.6 to 1.1 eV too narrow, and can close."], "caution": "Some of these results are doubtful; see the notes after them.", "values": {"electronic_permittivity": 9.95, "refractive_index": 3.16, "principal_refractive_indices": [2.773, 3.283, 3.376], "birefringence": 0.603, "reflectance_below_the_gap": 0.269, "electronic_polarisability_Å3_per_formula_unit": 22.0, "electronic_permittivity_tensor": [[8.01, 0, 0.94], [0, 11.4, 0], [0.94, 0, 10.5]], "born_charges_e": [{"site": "Cu", "mean": 0.6, "tensor": [[0.54, 0, 0.03], [0, 0.76, 0], [0.02, 0, 0.49]]}, {"site": "Au", "mean": 0.56, "tensor": [[0.34, 0.09, 0.37], [-0.07, 0.27, 0.33], [0.12, 0.44, 1.07]]}, {"site": "Se", "mean": -0.75, "tensor": [[-0.83, 0, 0.12], [0, -1.56, 0], [0.12, 0, 0.15]]}, {"site": "S1", "mean": 0.09, "tensor": [[-0.28, 0, -0.05], [0, 0.55, 0], [-0.34, 0, 0]]}, {"site": "S2", "mean": -0.25, "tensor": [[0.11, 0.71, -0.23], [0.88, -0.01, -0.31], [0.04, 0.36, -0.85]]}]}, "structure": {"cell": {"a": 4.621, "b": 6.937, "c": 7.746, "beta": 96.67}, "sites": [["Cu", "2e", 0.4333, 0.25, 0.3497], ["Au", "2a", 0, 0, 0], ["Se", "2e", 0.6463, 0.25, 0.0762], ["S", "2e", 0.5919, 0.25, 0.6392], ["S", "4f", 0.1271, 0.5137, 0.3071]], "relaxed_in": "r²SCAN", "starting_structure": "a calculated one from the Open Quantum Materials Database"}, "ground_state": {"method": "r²SCAN", "program": "dft", "energy_above_hull_meV_per_atom": 47, "magnetic_order": "none"}, "notes_on_the_results": {"notes": ["The DFT code puts the error of ε∞ from its k-points at 0.37, or 3.7% of its mean, which is within the 5% that we allow.", "Where the gap without exact exchange is narrow or closed, as it is here, HSE06's electronic permittivity can be far off."]}, "run_times": {"this_property": ["HSE06 single point (12 atoms, 40 k-points): 24 s on 16 vCPUs (Intel Xeon).", "HSE06 DFPT permittivity and Born charges with their ground state (12 atoms, 40 k-points, 192-point k-mesh for the field's response in a reduced basis, 12-point k-mesh for the exact exchange in that response): 67 min on 32 vCPUs (Intel Xeon).", "Together these used 36 vCPU-hours."]}}